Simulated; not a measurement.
{"formula": "RhPd5Al6", "space_group": "Cmmm", "property": "relaxed structure and formation energy", "method": {"name": "r²SCAN", "program": "dft", "known_error": "On alloys and other crystals with few anions or none in our tests, it missed measured formation enthalpies by 0.05 eV per atom and volumes by 1.5% on average. Its competing phases and elements may have used any of our builds. Put on one zero, their energies agreed within 0.13 meV per atom in nine of ten, but about one magnetic run in fifty ended in another state."}, "notes": ["A learned potential took the relaxation's first steps, and DFT finished it. No distortion of lower symmetry was looked for, except any that an order of spins or orbitals brings, so the crystal may be unstable against one.", "The hull is built from a list of measured and predicted phases of these elements, in the same method. Most of those were relaxed by a learned potential and then loosely by DFT, which in a few left the potential's cell as it was.", "In our tests the cohesive energies of 22 transition metals missed by 0.4 eV per atom on average, and a compound carries its elements' errors in proportion.", "The states at the Fermi level are averaged over about 0.1 eV.", "A label such as Pd1 counts that element's sites, in the structure's order.", "The formation energy is relative to fcc Rh, fcc Pd (ferromagnetic in r²SCAN, unlike the real metal; the moments lower that metal by about 10 meV per Pd atom) and fcc Al.", "Our list of phases has no other structure of this formula, so none was compared."], "values": {"formation_energy_eV_per_atom": -0.918, "energy_above_hull_meV_per_atom": 49, "cohesive_energy_eV_per_atom": 4.88, "band_gap_eV": 0.0, "states_at_fermi_level_per_eV_per_atom": 0.36, "unenhanced_sommerfeld_coefficient_mJ_per_K2_per_mol_of_atoms": 0.84, "density_g_per_cm3": 7.85, "volume_Å3_per_atom": 14.05, "magnetic_order": "none", "dimensions_of_bonding": 3, "is_polar": false, "nearest_neighbours_Å": {"Rh–Al": 2.6, "Pd–Al": 2.62}, "neighbours": {"Rh": "8 Al (4 at 2.60 and 4 at 2.62 Å) and 6 Pd at 3.04 Å", "Pd1": "8 Al (4 at 2.62 and 4 at 2.65 Å), 2 Rh at 3.04 Å and 4 Pd at 3.05 Å", "Pd2": "8 Al (6 at 2.62 and 2 at 2.65 Å), 4 Pd at 3.04 Å and 2 Rh at 3.04 Å", "Pd3": "8 Al (4 at 2.64, 2 at 2.65 and 2 at 2.66 Å) and 6 Pd (2 at 3.02, 2 at 3.04 and 2 at 3.05 Å)", "Al1": "2 Rh at 2.62 Å, 6 Pd (2 at 2.62, 2 at 2.65 and 2 at 2.66 Å) and 6 Al (1 at 2.98, 4 at 3.02 and 1 at 3.09 Å)", "Al2": "1 Rh at 2.60 Å, 7 Pd (3 at 2.62, 2 at 2.64 and 2 at 2.65 Å) and 6 Al at 3.01 to 3.08 Å"}, "lowest_mixture_of_other_formulas": [{"formula": "PdAl", "space_group": "P2_13", "share_of_atoms": 0.833, "formation_energy_eV_per_atom": -0.926, "structure_is_from": "the Materials Project"}, {"formula": "RhAl", "space_group": "Pm-3m", "share_of_atoms": 0.167, "formation_energy_eV_per_atom": -1.167, "structure_is_from": "the Materials Project"}], "energy_above_that_mixture_meV_per_atom": 49}, "structure": {"cell": {"a": 4.298, "b": 12.91, "c": 6.077}, "sites": [["Rh", "2a", 0, 0, 0], ["Pd", "2d", 0, 0, 0.5], ["Pd", "4i", 0, 0.3331, 0], ["Pd", "4j", 0, 0.3319, 0.5], ["Al", "4l", 0, 0.5, 0.2455], ["Al", "8n", 0, 0.1644, 0.2478]], "relaxed_in": "r²SCAN", "before_relaxation": {"source": "a calculated one from the Alexandria database", "space_group": "Cmmm", "cell": {"a": 4.308, "b": 12.952, "c": 6.186}, "sites": [["Rh", "2a", 0, 0, 0], ["Pd", "2d", 0, 0, 0.5], ["Pd", "4i", 0, 0.3329, 0], ["Pd", "4j", 0, 0.3319, 0.5], ["Al", "4l", 0, 0.5, 0.245], ["Al", "8n", 0, 0.1646, 0.2477]]}}, "notes_on_the_results": {"notes": ["No lower state came from starting with parallel or opposed spins."]}, "run_times": {"relaxation_and_ground_state": ["The learned potential PET-MAD, first guess at the structure, which DFT may not use (12 atoms): 10 s on 4 vCPUs (AMD EPYC).", "r²SCAN single point, 5 runs (12 atoms): from 9 s (192 k-points, light settings) to 16 s (192 k-points, spin-polarised, light settings) on 4 vCPUs (AMD EPYC), summing to 66 s.", "r²SCAN single point, 5 runs: from 10 s (12 atoms, 540 k-points) to 17 s (24 atoms, 96 k-points, spin-polarised, light settings) on 16 vCPUs (AMD EPYC), summing to 72 s.", "r²SCAN relaxation, 2 runs (12 atoms): 10 s (216 k-points, 5 steps) and 13 s (540 k-points, 4 steps) on 16 vCPUs.", "r²SCAN single point with band energies (12 atoms, 270 k-points, bands at 238 k-points): 10 s on 16 vCPUs (AMD EPYC).", "Together these used 33 vCPU-minutes."]}}